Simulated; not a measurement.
{"formula": "K2Cd(SeO4)2·2H2O", "space_group": "P-1", "property": "effective masses", "method": {"name": "r²SCAN without spin–orbit coupling or phonons, as the bare bands' conductivity masses, averaged over each edge's carriers at 300 K", "program": "The DFT code and BoltzTraP2 26.3.1", "known_error": "We have no test on bands as narrow as its holes', whose masses depend strongly on the functional, and whose real carriers often hop as small polarons, while in our tests the electrons' masses of 12 semiconductors were 8% off HSE06's."}, "notes": ["A carrier's mass is the harmonic mean over directions.", "The distance to the next band is the least at one k-point, among the states within 0.1 eV of the edge.", "A density-of-states mass gives the effective density of states at 300 K, and can lie under the conductivity mass where a band isn't parabolic.", "Coordinates of k are in the reciprocal axes of the conventional cell.", "The remaining notes are on the crystal's structure and ground state.", "The gap in r²SCAN is typically 20 to 30% too narrow, by our tests."], "values": {"electron_mass_mₑ": 0.51, "electron_masses_by_direction_mₑ": {"at 16° from the normal to the ab plane": 0.46, "at 15° from [1−10]": 0.49, "at 11° from [110]": 0.61}, "electron_density_of_states_mass_mₑ": 0.51, "effective_density_of_conduction_states_at_300_K_per_cm3": 9.1e+18, "conduction_bottom_at": "Γ", "distance_to_the_next_conduction_band_eV": 1.4, "hole_mass_mₑ": 7.2, "hole_masses_by_direction_mₑ": {"at 9° from the normal to the ab plane": 4.5, "at 11° from a": 7.0, "at 12° from the normal to the ac plane": 20}, "hole_density_of_states_mass_mₑ": 5.9, "effective_density_of_valence_states_at_300_K_per_cm3": 3.6e+20, "valence_top_at": "zone-boundary point k = (0.5, 0.5, 0.5)", "distance_to_the_next_valence_band_eV": 0.01}, "structure": {"cell": {"a": 6.593, "b": 7.529, "c": 11.42, "alpha": 72.03, "beta": 74.6, "gamma": 69.99}, "sites": [["K", "2i", 0.1993, 0.2502, 0.0977], ["K", "2i", 0.2677, 0.7337, 0.4228], ["Cd", "2i", 0.2489, 0.0297, 0.7515], ["H", "2i", 0.1758, 0.4271, 0.7099], ["H", "2i", 0.3053, 0.6297, 0.8413], ["H", "2i", 0.3456, 0.6887, 0.6972], ["H", "2i", 0.3641, 0.3357, 0.7918], ["Se", "2i", 0.2614, 0.769, 0.0749], ["Se", "2i", 0.2621, 0.235, 0.4162], ["O", "2i", 0.043, 0.4009, 0.3721], ["O", "2i", 0.1244, 0.8757, 0.1916], ["O", "2i", 0.1221, 0.6501, 0.0463], ["O", "2i", 0.1867, 0.0918, 0.5523], ["O", "2i", 0.2357, 0.7191, 0.7716], ["O", "2i", 0.3082, 0.32, 0.7248], ["O", "2i", 0.316, 0.9432, 0.9512], ["O", "2i", 0.3758, 0.0962, 0.3142], ["O", "2i", 0.4402, 0.3365, 0.426], ["O", "2i", 0.4984, 0.6251, 0.1129]], "relaxed_in": "r²SCAN", "starting_structure": "a measured one from the Crystallography Open Database"}, "ground_state": {"method": "r²SCAN", "program": "dft", "energy_above_hull_meV_per_atom": 0, "magnetic_order": "none"}, "run_times": {"this_property": ["r²SCAN single point with band energies, 5 runs (38 atoms, 18 k-points): from 20 s (bands at 62 k-points) to 59 s (bands at 305 k-points) on 16 vCPUs (AMD EPYC), summing to 3.5 min.", "BoltzTraP2, band interpolation and Boltzmann transport (38 atoms, 12 bands, 581 irreducible k-points): 8 s on 4 vCPUs (Intel Xeon).", "Together these used 56 vCPU-minutes."]}}